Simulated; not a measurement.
{"material": "GaN with Sc on 41.7% of the cation sites, with the dopants in quasi-random arrangement 3, stress-free", "series": ["GaN with 20 Sc on cation sites, in a cell of 48 formula units, stress-free: the dopants' arrangement changes", "GaN with n Sc on cation sites, in a cell of 48 formula units, with the dopants in quasi-random arrangement 3, stress-free: the number n changes"], "method": "Plane-wave PAW DFT in our DFT code, with static nuclei, in a neutral periodic cell of 48 formula units, Ga28Sc20N48. Structures were searched with the learned potential PET-MAD, which also proposed the steps, and relaxed on r²SCAN+rVV10's forces at the k-point (¼, ¼, ¼). Values in r²SCAN, PBEsol and LDA are each relaxed again in that functional, on its own lattice, and HSE06's are single points on the r²SCAN+rVV10 structures. Energies, gaps and charges are taken on four k-points that include Γ, after a search for lower electronic states, which also tries spin in the main method, and in the others if the gap is narrow. A gap is between the last filled and the first empty level there, a defect's included. The smooth cutoff is centred at 570 eV, or 510 eV in HSE06. The cell's size and c/a are free, and it keeps its hexagonal or cubic shape. The cations are in one fixed quasi-random arrangement. Coordinations are Hoppe's effective ones, with their weighted bond lengths. The layered structure is the wurtzite's own cell, relaxed with each column's mean buckling held at zero, so it needn't be a minimum. Rock salt and zinc blende have a quasi-random arrangement of their own. Two cells' levels are lined up by the mean electrostatic potential at their N atoms. There is no vibrational, surface or interface energy.", "known_errors": ["The checks against measurements give mean differences, for r²SCAN+rVV10 unless another method is named. Our marks were set beforehand. A value's is in brackets, and changes between compositions or stresses have to be within 50% of their size, with 80% going the right way.", "The lattice constant a, against AlScN and GaScN films: 0.8% off on 13 values (mark 1%); the changes are 31% off; 9 of 9 go the right way. This met our marks.", "The ratio c/a, against AlScN, AlBN, GaScN and ZnMgO films: 0.9% off on 20 values (mark 1.5%); the changes are 33% off; 12 of 12 go the right way. This met our marks.", "The HSE06 gap, against AlScN, AlBN, AlYN and ZnMgO films: 12% off on 13 values (mark 10%); the changes are 39% off; 7 of 8 go the right way. This missed our marks.", "The dopant's share past which rock salt is lower than wurtzite, against where it first appears in films: 33% off on 4 values (mark 25%). This missed our marks. It's 49% against 35 to 40% in AlScN, 37% against 58% in ZnMgO, and 19% against 30% in AlCrN.", "Other dopants weren't checked, nor the effects of vacancies or strain.", "VASP's r²SCAN+rVV10 differs by 1% on 7 energies (of 339 meV per formula unit on average).", "In undoped crystals, on 33 energies (of 350 meV per formula unit on average), the differences from the RPA are 3% for r²SCAN+rVV10, 5% for r²SCAN, 9% for PBEsol, 6% for LDA and 4% for HSE06.", "A doped cell's stress-free phases are searched twice, the second time harder. So a lower form may remain.", "Another quasi-random arrangement of the dopants changed 36 energies between phases by 5% on average, and 27 meV per formula unit at most."], "energy_over_the_wurtzite_phase_meV_per_formula_unit": {"layered hexagonal (held flat)": {"r²SCAN+rVV10": 136.1, "r²SCAN": 148.0, "PBEsol": 119.7, "LDA": 115.8, "HSE06": 145.6, "methods_agree_on_the_sign": "yes"}, "rock salt": {"r²SCAN+rVV10": 241.8, "r²SCAN": 297.8, "PBEsol": 223.7, "LDA": 208.7, "HSE06": 301.8, "methods_agree_on_the_sign": "yes"}, "zinc blende": {"r²SCAN+rVV10": 73.1, "r²SCAN": 71.6, "PBEsol": 67.7, "LDA": 69.6, "HSE06": 76.6, "methods_agree_on_the_sign": "yes"}}, "lowest_of_these": {"r²SCAN+rVV10": "wurtzite", "r²SCAN": "wurtzite", "PBEsol": "wurtzite", "LDA": "wurtzite", "HSE06": "wurtzite"}, "changes": {"from": "GaN with Sc on 41.7% of the cation sites, stress-free", "the wurtzite phase's own energy, in meV per formula unit": {"r²SCAN+rVV10": -2.1, "r²SCAN": -1.6, "PBEsol": -1.8, "LDA": -2.5, "HSE06": -1.6, "methods_agree_on_the_sign": "too close to tell"}, "the layered hexagonal (held flat) phase's energy over the wurtzite phase's, in meV per formula unit": {"r²SCAN+rVV10": 0.9, "r²SCAN": 0.4, "PBEsol": 0.7, "LDA": 1.5, "HSE06": 0.1, "methods_agree_on_the_sign": "too close to tell"}, "the rock salt phase's energy over the wurtzite phase's, in meV per formula unit": {"r²SCAN+rVV10": 6.3, "r²SCAN": 5.8, "PBEsol": 6.4, "LDA": 7.3, "HSE06": 5.2, "methods_agree_on_the_sign": "yes"}, "the zinc blende phase's energy over the wurtzite phase's, in meV per formula unit": {"r²SCAN+rVV10": 0.1, "r²SCAN": -0.3, "PBEsol": -0.6, "LDA": -0.1, "HSE06": -0.3, "methods_agree_on_the_sign": "too close to tell"}, "the wurtzite phase's gap, in eV": {"r²SCAN+rVV10": -0.19, "r²SCAN": -0.18, "PBEsol": -0.17, "LDA": -0.19, "HSE06": -0.19, "methods_agree_on_the_sign": "yes"}, "the wurtzite phase's last filled and first empty levels, in eV": {"HSE06": [0.1, -0.09]}}, "phases": {"wurtzite": {"search": "PET-MAD relaxed 51 starts, of which 51 kept this phase, and r²SCAN+rVV10 refined 2.", "r²SCAN+rVV10": {"a_A": 3.341, "c_A": 5.146, "c_over_a": 1.54, "mean_u": 0.3927, "least_and_most_buckling_of_a_column_A": [0.43, 0.63], "volume_per_cation_site_A3": 24.88, "by_element": {"Ga": {"coordination": 4.0, "bond_A": 1.964, "bader_charge_e": 1.64}, "Sc": {"coordination": 4.0, "bond_A": 2.08, "bader_charge_e": 1.89}, "N": {"coordination": 3.9, "bond_A": 2.004, "bader_charge_e": -1.74}}}, "r²SCAN": {"a_A": 3.345, "c_A": 5.172}, "PBEsol": {"a_A": 3.34, "c_A": 5.143}, "LDA": {"a_A": 3.313, "c_A": 5.081}, "gap_eV": {"r²SCAN+rVV10": 2.83, "r²SCAN": 2.86, "PBEsol": 2.41, "LDA": 2.57, "HSE06": 3.63}}, "layered hexagonal (held flat)": {"r²SCAN+rVV10": {"a_A": 3.487, "c_A": 4.52, "c_over_a": 1.296, "mean_u": 0.5, "least_and_most_buckling_of_a_column_A": [0.0, 0.0], "volume_per_cation_site_A3": 23.79, "by_element": {"Ga": {"coordination": 4.1, "bond_A": 2.012, "bader_charge_e": 1.67}, "Sc": {"coordination": 4.7, "bond_A": 2.129, "bader_charge_e": 1.9}, "N": {"coordination": 4.3, "bond_A": 2.059, "bader_charge_e": -1.76}}}, "r²SCAN": {"a_A": 3.491, "c_A": 4.538}, "PBEsol": {"a_A": 3.487, "c_A": 4.51}, "LDA": {"a_A": 3.458, "c_A": 4.463}, "gap_eV": {"r²SCAN+rVV10": 2.03, "r²SCAN": 2.02, "PBEsol": 1.61, "LDA": 1.77, "HSE06": 2.77}, "last_filled_and_first_empty_levels'_shifts_from_the_wurtzite_phase_eV": {"HSE06": [0.85, -0.01]}}, "rock salt": {"search": "PET-MAD relaxed 51 starts, of which 51 kept this phase, and r²SCAN+rVV10 refined 2.", "r²SCAN+rVV10": {"a_A": 4.339, "volume_per_cation_site_A3": 20.43, "by_element": {"Ga": {"coordination": 5.9, "bond_A": 2.143, "bader_charge_e": 1.69}, "Sc": {"coordination": 6.0, "bond_A": 2.198, "bader_charge_e": 1.92}, "N": {"coordination": 5.9, "bond_A": 2.164, "bader_charge_e": -1.78}}}, "r²SCAN": {"a_A": 4.348}, "PBEsol": {"a_A": 4.337}, "LDA": {"a_A": 4.298}, "gap_eV": {"r²SCAN+rVV10": 2.08, "r²SCAN": 2.09, "PBEsol": 1.63, "LDA": 1.58, "HSE06": 2.87}, "last_filled_and_first_empty_levels'_shifts_from_the_wurtzite_phase_eV": {"HSE06": [0.59, -0.16]}}, "zinc blende": {"search": "PET-MAD relaxed 51 starts, of which 51 kept this phase, and r²SCAN+rVV10 refined 2.", "r²SCAN+rVV10": {"a_A": 4.646, "volume_per_cation_site_A3": 25.06, "by_element": {"Ga": {"coordination": 4.0, "bond_A": 1.967, "bader_charge_e": 1.61}, "Sc": {"coordination": 4.0, "bond_A": 2.077, "bader_charge_e": 1.88}, "N": {"coordination": 3.9, "bond_A": 2.005, "bader_charge_e": -1.72}}}, "r²SCAN": {"a_A": 4.655}, "PBEsol": {"a_A": 4.643}, "LDA": {"a_A": 4.601}, "gap_eV": {"r²SCAN+rVV10": 3.07, "r²SCAN": 3.08, "PBEsol": 2.63, "LDA": 2.79, "HSE06": 3.88}, "last_filled_and_first_empty_levels'_shifts_from_the_wurtzite_phase_eV": {"HSE06": [-0.26, -0.01]}}}, "r²SCAN+rVV10_structure_of_the_wurtzite_phase": {"cell_A": [[10.024, 0.0, 0.0], [0.0, 11.575, 0.0], [0.0, 0.0, 10.291]], "fractional_positions": {"Ga": "0.9981 0.0058 0.0023; 0.1656 0.2433 0.0036; 0.0001 0.1659 0.2532; 0.1684 0.4052 0.2564; 0.0029 0.0079 0.5015; 0.1691 0.2461 0.5010; 0.0040 0.1658 0.7528; 0.9898 0.6637 0.7603; 0.1690 0.9259 0.7588; 0.3308 0.0060 0.0066; 0.3352 0.1695 0.2522; 0.4979 0.2522 0.5095; 0.3293 0.1611 0.7533; 0.4990 0.4189 0.7571; 0.3284 0.4913 0.0032; 0.5057 0.9192 0.2528; 0.3370 0.4966 0.5016; 0.3386 0.6638 0.7575; 0.4940 0.9211 0.7537; 0.8394 0.2426 0.0015; 0.6652 0.0081 0.5083; 0.8347 0.2457 0.5052; 0.6682 0.1700 0.7518; 0.8345 0.4106 0.7583; 0.8331 0.7591 0.0082; 0.6638 0.6722 0.2497; 0.8295 0.9247 0.2563; 0.6705 0.6706 0.7545", "Sc": "0.1749 0.4111 0.7419; 0.0074 0.4900 0.9939; 0.1629 0.7529 0.9773; 0.9997 0.6651 0.2362; 0.1627 0.9219 0.2393; 0.9993 0.4957 0.4978; 0.1634 0.7507 0.5110; 0.4966 0.2473 0.9879; 0.4972 0.4156 0.2454; 0.3337 0.0048 0.4930; 0.4980 0.7543 0.9960; 0.3285 0.6629 0.2432; 0.4994 0.7503 0.4985; 0.6698 0.9977 0.9920; 0.6655 0.1626 0.2525; 0.8327 0.4119 0.2427; 0.6695 0.5064 0.9856; 0.6662 0.4953 0.5083; 0.8329 0.7535 0.4861; 0.8379 0.9172 0.7401", "N": "0.9865 0.0068 0.1921; 0.1665 0.2424 0.1955; 0.0017 0.1696 0.4437; 0.1758 0.4091 0.4510; 0.0116 0.0058 0.6916; 0.1686 0.2376 0.6895; 0.0018 0.1664 0.9421; 0.1781 0.4017 0.9406; 0.0107 0.4884 0.1987; 0.1659 0.7535 0.1813; 0.0024 0.6649 0.4382; 0.1578 0.9201 0.4419; 0.9949 0.5002 0.7074; 0.1644 0.7511 0.7229; 0.9842 0.6652 0.9538; 0.1652 0.9324 0.9508; 0.3442 0.0062 0.1995; 0.4949 0.2452 0.1887; 0.3362 0.1773 0.4425; 0.4954 0.4113 0.4493; 0.3327 0.9988 0.6958; 0.4970 0.2513 0.7045; 0.3209 0.1615 0.9413; 0.4926 0.4211 0.9467; 0.3204 0.4897 0.1917; 0.5022 0.7562 0.2010; 0.3282 0.6587 0.4466; 0.5114 0.9234 0.4434; 0.3463 0.5058 0.6918; 0.5007 0.7528 0.7064; 0.3334 0.6523 0.9481; 0.4861 0.9260 0.9419; 0.6667 0.9933 0.1935; 0.8402 0.2404 0.1902; 0.6641 0.1707 0.4574; 0.8312 0.4043 0.4453; 0.6570 0.0057 0.7008; 0.8367 0.2479 0.6959; 0.6777 0.1693 0.9412; 0.8353 0.4027 0.9490; 0.6660 0.5119 0.1898; 0.8245 0.7610 0.2024; 0.6649 0.6625 0.4400; 0.8329 0.9346 0.4514; 0.6687 0.4993 0.7167; 0.8341 0.7418 0.6894; 0.6766 0.6828 0.9422; 0.8478 0.9151 0.9404"}}, "run_times": ["one phase's search with PET-MAD, and its r²SCAN+rVV10 relaxations in our DFT code, 6 runs (96 atoms): 77 to 179 s each on 8 vCPUs (AMD EPYC).", "one route's r²SCAN+rVV10 relaxations and elastic bands in our DFT code, with starts and steps from PET-MAD (96 atoms): 1,051 s on 8 vCPUs (AMD EPYC).", "r²SCAN+rVV10 single points in our DFT code, with a search for lower electronic states and Bader charges (96 atoms): 598 s on 16 vCPUs (Intel Xeon).", "the phases, bands and saddle relaxed again in r²SCAN, in our DFT code, with steps from PET-MAD (96 atoms): 938 s on 8 vCPUs (Intel Xeon).", "r²SCAN single points in our DFT code, with a search for lower electronic states (96 atoms): 278 s on 16 vCPUs (Intel Xeon).", "the phases, bands and saddle relaxed again in PBEsol, in our DFT code, with steps from PET-MAD (96 atoms): 365 s on 8 vCPUs (AMD EPYC).", "PBEsol single points in our DFT code, with a search for lower electronic states (96 atoms): 74 s on 16 vCPUs (Intel Xeon).", "the phases, bands and saddle relaxed again in LDA, in our DFT code, with steps from PET-MAD (96 atoms): 325 s on 8 vCPUs (AMD EPYC).", "LDA single points in our DFT code, with a search for lower electronic states (96 atoms): 47 s on 16 vCPUs (AMD EPYC).", "HSE06 single points in our DFT code, with a search for lower electronic states (96 atoms): 1,320 s on 16 vCPUs (AMD EPYC)."]}